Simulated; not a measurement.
{"formula": "MgTiIrGa", "space_group": "F-43m", "property": "Raman spectrum", "method": {"name": "harmonic modes at Γ, from force constants, Born charges and Raman tensors by perturbation theory in r²SCAN, with Placzek's formula for a powder's areas at 532 nm and 300 K, off resonance", "program": "Our DFT code, with our own scripts for the modes, their symmetries and their areas", "known_error": "In our tests on 40 insulators, half of 110 measured Raman lines were met within 1.4%, and nine in ten within 7%; the line of largest area was the one that is measured strongest in 8 of 10 crystals (whose spectra we took from memory), and no efficiency was set against a measured one."}, "notes": ["Strongest means of largest area. Widths aren't calculated, and a narrow line may stand taller.", "Polar modes are given at their transverse frequencies, with only the Raman area that is scattered within about 15 cm⁻¹ of those. Their longitudinal and oblique waves scatter at other frequencies, and are left out of the lines, the total and the shares.", "The values leave out spin–orbit coupling.", "The remaining notes are on the crystal's structure and ground state.", "In an intermetallic compound, boride, carbide or silicide of a transition metal, the gap in r²SCAN can be too wide as well as too narrow."], "caution": "Some of these results are doubtful; see the notes after them.", "structure": {"cell": {"a": 6.202}, "sites": [["Mg", "4a", 0, 0, 0], ["Ti", "4c", 0.25, 0.25, 0.25], ["Ir", "4b", 0.5, 0.5, 0.5], ["Ga", "4d", 0.75, 0.75, 0.75]], "relaxed_in": "r²SCAN", "starting_structure": "a calculated one from the Open Quantum Materials Database"}, "values": {"lines_allowed_by_symmetry": 3, "strongest_line_cm-1": 214, "strongest_line_percent_of_area": 98, "strongest_line_efficiency_1e-9_per_cm_per_sr": 4100, "total_efficiency_1e-9_per_cm_per_sr": 4200, "lines": [{"frequency_cm-1": 154, "symmetry": "T2", "area_percent_of_strongest": 1, "kinetic_energy_and_motion": "Ga 44%, Ir 39%"}, {"frequency_cm-1": 214, "symmetry": "T2", "area_percent_of_strongest": 100, "kinetic_energy_and_motion": "Ti 54%, Ga 31%"}, {"frequency_cm-1": 341, "symmetry": "T2", "area_percent_of_strongest": "<1", "kinetic_energy_and_motion": "Mg 68%, Ti 28%"}], "optical_modes_by_where_symmetry_allows_them": {"Raman and infrared": "3T2"}, "mean_electronic_permittivity": 19.38}, "ground_state": {"method": "r²SCAN", "program": "our DFT code", "energy_above_hull_meV_per_atom": 18, "magnetic_order": "none"}, "repeats": [{"of": "the Raman spectrum", "report": ["The force constants were calculated again, by displacements in VASP with r²SCAN, on the first calculation's structure, with no atom relaxed again. The highest mode lies at 341 cm⁻¹. The line at 214 cm⁻¹ moves to 214. Both programs then gave strengths in PBEsol, VASP from the permittivity with the atoms moved along a mode, and VASP's is 1.00 times our DFT code's for the line at 214 cm⁻¹. With the new frequencies, the strongest line is then at 214 cm⁻¹, and has an efficiency of 4116 × 10⁻⁹ per cm and steradian. VASP repeated the strength of one line alone, and any other line keeps the first calculation's, at its new frequency. Each line's motion is the first calculation's, so a different mixing of the modes of one symmetry would go unseen. A repeated strength is our DFT code's in r²SCAN, scaled by the two programs' ratio in PBEsol, so an error that our DFT code makes only in r²SCAN would go unseen.", "A value that rests on strengths which weren't repeated (here the scattering efficiency of all the Raman lines above 50 cm⁻¹, longitudinal ones aside; the share of the strongest Raman line in the spectrum's area) isn't checked by this."], "run_times": {"this_calculation": ["Our DFT code, r²SCAN DFPT Γ-point phonons with their ground state (4 atoms, 7×7×7 k-mesh): 21 s on 4 vCPUs (Intel Xeon).", "Our DFT code, PBEsol DFPT Raman tensors and χ⁽²⁾ with their ground state (4 atoms, 6×6×6 k-mesh, 9×9×9 k-mesh for the density and further k-points of its own for the field's response): 12 s on 16 vCPUs (AMD EPYC)."]}}], "notes_on_the_results": {"notes": ["With a least direct gap of only 1.38 eV in r²SCAN, the Raman strengths are rough, and in our test a gap of 1.2 eV gave ZnO the wrong strongest line. They grow fast as a gap narrows, so any error in the gap shows in them, and a laser of 2.33 eV that is near the real gap, or above it, gives other strengths, by resonance.", "A separate calculation of its harmonic spectrum, by frozen waves, found no imaginary mode at its own wavevectors."]}, "run_times": {"this_property": ["Our DFT code, r²SCAN DFPT Γ-point phonons, permittivity and Born charges with their ground state (4 atoms, 7×7×7 k-mesh, further k-points of its own for the field's response): 21 s on 4 vCPUs (AMD EPYC).", "Our DFT code, r²SCAN DFPT Raman tensors and χ⁽²⁾ with their ground state (4 atoms, 6×6×6 k-mesh, 8×8×8 k-mesh for the density and further k-points of its own for the field's response): 16 s on 16 vCPUs (AMD EPYC).", "Together these used 5.7 vCPU-minutes."]}}